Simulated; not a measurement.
{"formula": "MgB2", "space_group": "P6/mmm", "property": "a first look at the mean thermal expansion and, from orthorhombic up, each axis's", "method": {"name": "quasi-harmonic phonons in a learned potential, starting from the crystal as relaxed in r²SCAN", "program": "the learned potential PET-MAD", "settings": {"potential": "PET-MAD"}, "run_in": "PET-MAD", "by_quantity": ["bulk modulus: PET-MAD, Reuss's bound at 300 K, on a structure that the potential relaxed and DFT didn't", "Grüneisen parameter: PET-MAD, quasi-harmonic to first order, on a structure that the potential relaxed and DFT didn't, at 300 K", "heat capacity: PET-MAD, quasi-harmonic to first order, at constant pressure, on a structure that the potential relaxed and DFT didn't, at 300 K", "linear thermal expansion: PET-MAD, quasi-harmonic to first order, on a structure that the potential relaxed and DFT didn't, at 300 K; a mean over directions"], "in_general": "The potential, not DFT, relaxes the crystal, whose phonons are calculated with it pulled and pushed. Grüneisen's relation gives the expansion, at the volume of 0 K. A potential's phonons can change erratically with strain. Which axis expands most is often wrong. The potential gives the forces and stresses. Our own scripts relax the crystal and take its compliance and force constants by finite differences, phonopy interpolates those, and the scripts sum over the modes.", "caveats": ["This first-order formula was chosen here over the full quasi-harmonic one because it matched measured expansions better, and this crystal may have been among those compared."]}, "caution": "Some of these results are doubtful; see the notes after them.", "structure": {"cell": {"a": 3.068, "c": 3.514}, "sites": [["Mg", "1a", 0, 0, 0], ["B", "2d", "1/3", "2/3", 0.5]], "relaxed_in": "r²SCAN", "starting_structure": "a measured one from the Crystallography Open Database"}, "values": {"mean_linear_thermal_expansion_at_300_K_by_a_learned_potential_in_10⁻⁶/K": 16.4, "mean_linear_thermal_expansion_from_300_to_1000_K_by_a_learned_potential_in_10⁻⁶/K": null, "mean_Grüneisen_parameter_at_300_K_by_a_learned_potential": 1.44, "thermal_pressure_coefficient_at_300_K_by_a_learned_potential_in_MPa/K": 4.62, "Reuss_bulk_modulus_at_300_K_by_a_learned_potential_in_GPa": "92.9 (and 95.6 at 0 K without vibrations)", "heat_capacity_at_constant_pressure_at_300_K_by_a_learned_potential_in_J/(K·mol_of_atoms)": 18.7, "thermal_expansion_along_a_at_300_K_by_a_learned_potential_in_10⁻⁶/K": 9.6, "thermal_expansion_along_b_at_300_K_by_a_learned_potential_in_10⁻⁶/K": 9.6, "thermal_expansion_along_c_at_300_K_by_a_learned_potential_in_10⁻⁶/K": 29.9}, "notes_on_the_results": {"notes": ["Thermal expansion, quasi-harmonic to first order, in the learned potential PET-MAD, which learned r²SCAN. The potential itself relaxed the crystal, to 9.37 Å³ per atom, and every value here is for that structure, which DFT didn't relax. The phonons are on a dense mesh, with the crystal pulled and pushed a little. The axes are those of its cell in P6/mmm, with a = 3.06 and c = 3.47 Å. The values along them are very unsure: the length of our pulls alone can part two equivalent directions by 10 × 10⁻⁶/K, as it did when hcp Zr was treated as orthorhombic. It leaves out electrons, spins, defects, melting and other changes of phase, and any anharmonicity beyond the modes' shift with strain.", "At 300 K the mean linear coefficient is 16.4 × 10⁻⁶/K: 9.6 across c and 29.9 along c. The mean coefficient is 5.2 at 100 K, 12.7 at 200 K, 18.2 at 400 K and 19.2 at 500 K. By 700 K its length along an axis has changed by over 1.7%, beyond which this first-order theory isn't trusted. At face value, and if the crystal stays solid, it gives an average of 19.6 from 300 to 1000 K, which isn't counted as a result. The modes and the stiffness are kept as at 0 K, so a real crystal's coefficient usually rises further when hot.", "At 300 K the coefficient is the mean Grüneisen parameter, 1.44, times the heat capacity, 3.20 J/(K cm³), over three times the bulk modulus, 94.0 GPa by Reuss's bound, all at the volume that zero-point motion gives at 0 K. The first two multiply to the thermal pressure coefficient, by which the pressure rises at fixed volume: 4.62 MPa/K.", "The lowest third of the modes, at 224 cm⁻¹ on average and with 85% of their kinetic energy on Mg, have a Grüneisen parameter of 1.82, and add 8.5 × 10⁻⁶/K to the mean coefficient. For the middle third (390 cm⁻¹, 86% on B) those are 1.23 and 4.8, and for the highest (578 cm⁻¹, 99% on B) 1.10 and 3.1.", "If the cell were held, the thermal pressure would grow by 3.48 across c and 6.09 along c, in MPa/K. The compliances that turn that into strain, at the volume of 0 K, are S₁₁ + S₁₂ = 3.34, S₁₃ = −0.33 and S₃₃ = 5.29 per TPa.", "Zero-point motion changes the static crystal's volume by +1.67%, and warming to 300 K by a further +0.77%. That takes the bulk modulus from the static crystal's 95.6 GPa to 92.9. The heat capacity at 300 K is 18.4 J/(K·mol of atoms) at constant volume, and 18.7 at constant pressure."], "on_the_method": {"caveats": ["The phonons are on a dense mesh, with the crystal pulled and pushed a little. The axes are those of its cell in P6/mmm, with a = 3.06 and c = 3.47 Å. The values along them are very unsure: the length of our pulls alone can part two equivalent directions by 10 × 10⁻⁶/K, as it did when hcp Zr was treated as orthorhombic. It leaves out electrons, spins, defects, melting and other changes of phase, and any anharmonicity beyond the modes' shift with strain."]}}, "run_times": {"this_calculation": ["The learned potential PET-MAD, relaxation (3 atoms): 13 s on 4 vCPUs (AMD EPYC).", "The learned potential PET-MAD, relaxation, and quasi-harmonic phonons in supercells (3-atom unit cell): 77 s on 4 vCPUs (AMD EPYC).", "Together these used 6.0 vCPU-minutes."]}}